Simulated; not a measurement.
{"formula": "RbTlGeSe3", "space_group": "C2/m", "property": "Bader charges", "method": {"name": "r²SCAN+rVV10, with Bader's analysis of the density", "program": "our DFT code", "known_error": "In our tests on over 100 crystals, our DFT code's and VASP's mean charges of an element differed by 0.01 e in the median, and by about 0.3 e at most, in perchlorates, where our DFT code's match a calculation with all the electrons."}, "notes": ["Sites are numbered by element in the order of the structure's list, and are given only where an element's atoms differ by 0.05 e or more.", "A Bader charge is not an oxidation state: in a salt it's usually smaller, and in an alloy it also counts how the atoms share the space.", "Our own script averages the atoms' charges, and gives any maximum of the density on a bond between two like atoms of a non-metal or metalloid to those atoms.", "The values leave out spin–orbit coupling.", "The remaining notes are on the crystal's structure and ground state.", "The gap in r²SCAN+rVV10 is typically 20 to 30% too narrow, by our tests."], "structure": {"cell": {"a": 13.228, "b": 6.961, "c": 9.763, "beta": 123.6}, "sites": [["Rb", "4i", 0.2033, 0, 0.8323], ["Tl", "4i", 0.3958, 0, 0.6085], ["Ge", "4i", 0.1177, 0, 0.1909], ["Se", "4g", 0, 0.256, 0], ["Se", "4i", 0.1083, 0, 0.4197], ["Se", "4i", 0.3133, 0, 0.2486]], "relaxed_in": "r²SCAN+rVV10", "starting_structure": "a calculated one, made by putting other elements into a structure from the Materials Project or the Crystallography Open Database and relaxing it with the learned potential PET-OMat"}, "values": {"mean_charges_e": {"Rb": 0.82, "Tl": 0.55, "Ge": 1.01, "Se": -0.8}, "charges_of_unlike_sites_e": {"Se1": -0.73, "Se2": -0.81, "Se3": -0.85}, "mean_basin_volumes_Å3": {"Rb": 28.8, "Tl": 32.2, "Ge": 15.6, "Se": 36.9}}, "ground_state": {"method": "r²SCAN+rVV10", "program": "our DFT code", "energy_above_hull_meV_per_atom": 0, "magnetic_order": "none"}, "run_times": {"this_property": ["Our DFT code, r²SCAN+rVV10 single point with Bader charges (12 atoms, 108 k-points): 16 s on 16 vCPUs (Intel Xeon)."]}}